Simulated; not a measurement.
{"formula": "PdZnAl", "space_group": "I4mm", "property": "orbital make-up of the electronic states", "method": {"name": "r²SCAN, with Löwdin's projections of the states", "program": "our DFT code", "known_error": "In our tests on 61 crystals, our DFT code and VASP agreed within 0.05 eV on a centre and 1 point on a share nine times in ten, but another choice of orbitals often changes a share by 10 to 60% of itself, and typically moves a centre by 0.1 eV, or by 0.3 for an early metal's d and 0.7 for a metal's p."}, "notes": ["Our DFT code projects the states on free atoms' orbitals, made orthogonal by Löwdin's method, and our own script averages over energy, so counts and shares are approximate.", "A shell's centre is the mean energy of the middle 80% of its filled states, over all its element's atoms, and its marks are the means around their 10% and 90% points. Its count includes its share of the bonds, so a formally empty shell has one too.", "In our tests against measurement (in arXiv:1505.05245 and arXiv:2007.11150), r²SCAN put the d states of Zn and Cd 1.6 to 3.2 eV too high.", "Energies are from the Fermi level, and states are counted down to −12 eV, or −17 for Zn 3d and Al 3p. A shell may have gaps between its marks, so its centre is a mean and needn't be a level. Weight in a distant band can pull a mark far out, and the centre too.", "Densities of states are of both spins, and are converged to about 5%, except beside narrow peaks and in dips. Those at the Fermi level are averaged over about 0.1 eV, so beside a steep edge they take in its tail."], "caution": "Some of these results are doubtful; see the notes after them.", "structure": {"cell": {"a": 3.18, "c": 8.419}, "sites": [["Pd", "2a", 0, 0, 0], ["Zn", "2a", 0, 0, 0.3303], ["Al", "2a", 0, 0, 0.6577]], "relaxed_in": "r²SCAN", "starting_structure": "a calculated one from the Alexandria database"}, "values": {"filled_shells": {"Pd 4d": {"electrons_per_atom": 9.4, "centre_eV": -3.88, "lower_mark_eV": -5.9, "upper_mark_eV": -2.3}, "Zn 3d": {"electrons_per_atom": 9.9, "centre_eV": -7.81, "lower_mark_eV": -8.1, "upper_mark_eV": -7.1}, "Al 3p": {"electrons_per_atom": 2.6, "centre_eV": -4.14, "lower_mark_eV": -8.2, "upper_mark_eV": -0.8}}, "states_at_the_fermi_level_per_eV_per_atom": 0.27, "mean_states_per_eV_per_atom_in_ranges_from_the_fermi_level": {"−1.5 to 0 eV": 0.35, "−0.3 to 0 eV": 0.28, "0 to 0.3 eV": 0.25, "0 to 1.5 eV": 0.19}, "shares_at_the_fermi_level_percent": {"Al 3p": 38, "Pd 4d": 16, "Zn 3d": 1, "the rest": 45}, "states_at_the_fermi_level_per_eV_per_atom_of_its_element": {"Pd 4d": 0.13, "Zn 3d": 0.009, "Al 3p": 0.31}}, "ground_state": {"method": "r²SCAN", "program": "our DFT code", "energy_above_hull_meV_per_atom": 68, "magnetic_order": "none"}, "notes_on_the_results": {"notes": ["Within 1.5 eV of the Fermi level the density of states, per eV and atom and averaged over about 0.1 eV, is highest (0.64) at the lower end of that range. Within 1.5 eV of the Fermi level it is lowest (0.13) at +0.65 eV.", "The rest of the states lies in shells that aren't named, such as most elements' outer s, or in no orbital, as between the atoms. At the Fermi level it is so large that the named shells are a poor description. Most metals' empty p shells aren't projected on, so their neighbours' counts and shares take in part of that weight."]}, "run_times": {"this_property": ["Our DFT code, r²SCAN single point with density of states (3 atoms, 12×12×12 k-mesh, 22×22×22 k-mesh for the density of states): 65 s on 4 vCPUs (Intel Xeon)."]}}